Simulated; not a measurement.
{"subject": "A step of wet etching: the Si–C bond of SiF₃–CH₂SiH₃, attacked in water by HF with H₃O⁺, with 3 further water molecules", "context": "The cluster is a free molecule that stands for one site of SiC or SiCO, with no lattice to hold it. The etchant is met in acidified HF. Clusters and etchants are crossed systematically, so this needn't be a workable etch, and one step's rate isn't a film's etch rate.", "cluster_smiles": "F[Si:1](F)(F)[CH2:2][SiH3]", "etchant_smiles": "[FH:3].[OH3+]", "numbered_atoms": "1 is the centre, 2 leaves it, and 3 or an atom like it attacks. Protons on N, O, S and halogens are free to move, so the names are of the starting forms.", "total_charge": 1, "method": {"search": "A learned potential (OrbMol-v2), with a correction for the solvent that we fitted to DFT, searched at random for the complexes, intermediates and saddles, with protons passing directly or by way of the other molecules. It kept only paths on which the named etchant breaks the named bond, though a water may bind the centre too, and which leave the cluster's other bonds whole. So an attack by another of the molecules, on another bond or on a capping group may be faster. Most of that search ran on a quicker network that we taught to copy the potential, which then refined the lowest. All structures are closed shells, so no path by way of radicals, or of the solid's own electrons and holes, was searched.", "structures_and_vibrations": "B3LYP-D4 in PySCF, in a C-PCM continuum of water with SMD's radii (but at least 2 Å for metals), then converged the lowest candidates, followed each saddle downhill to both its ends by relaxations in short steps, and gave the vibrations, by differences of its forces. Its basis is def2-SVP on H to F, and def2-TZVP on heavier atoms without the main groups' f functions, with diffuse functions on N, chalcogens and halogens. Every structure, vibration and energy here is from DFT or beyond. ", "energies": "Final energies are single points by PySCF, in the def2-TZVPD basis with density fitting, in SMD's continuum of water at 25 °C, with SMD18's radii for Br and I and at least 2 Å for each metal. Elements past Kr have def2's scalar-relativistic core potentials, and there is no other relativity, no spin–orbit coupling and no counterpoise correction. The second continuum is C-PCM, with 1.2 times the van der Waals radii (1.32 Å for H, and at least 2.4 Å for metals) and no surface tensions. The values in a vacuum are on the same structures. There most ions with two or more negative charges don't bind their last electrons, which only the basis holds in. CCSD(T) is a composite estimate of its basis limit in a vacuum, with ωB97M-V's solvation energy added: Hartree–Fock in quadruple zeta, MP2's correlation extrapolated from triple and quadruple zeta (both by PySCF), and Psi4's DLPNO-CCSD(T) less its local MP2 in triple zeta, with its normal cut-offs, but for a tight one on pairs and looser ones on triples. The bases are jun-cc-pV(n+d)Z for H, B to F and Al to Cl, cc-pwCVnZ for the d block, and aug-cc-pwCVnZ less its highest diffuse shell for the heavier p block, with core potentials from Cu on. The d block's outer cores and the heavier p block's d shells are correlated, and other cores are frozen. On 14 small reactions of ours, the local approximation was 0.014 eV (0.6% of their mean size) from canonical CCSD(T) on average, and at most 0.04 eV (3%), and bound every complex a little too weakly.", "charges_and_bond_orders": "Charges, Wiberg's bond orders (both in intrinsic atomic orbitals) and frontier levels are ωB97M-V's in SMD. Atoms are numbered by their lines in that point's own structure, and angles are in degrees.", "free_energies": "A free energy adds to each method's energy the zero-point and thermal terms of a rigid rotor and harmonic oscillator, with Grimme's free-rotor entropy for soft modes, at 1 mol/L. Each state is the lowest arrangement that was found for it, with no symmetry number or entropy of conformers, so values are for one bond. Changes of conformer and of hydrogen bonds, the moves of protons away from an intermediate's centre or within the reactants' and products' complexes, and a metal's uptake of water are all taken to be fast.", "barriers_and_rates": "The barrier is the largest rise in free energy along the path, from the separate reactants, their complex, or any intermediate that is reached before that rise's top. B3LYP-D4, with estimated thermal terms, judges which minima off the path are so reached. But where such a minimum seemed deep enough to raise the barrier, and its way in lay within about 30 kJ/mol of that top, ωB97M-V at 25 °C settles it for all methods. Every method's barrier is along the path that is lowest by ωB97M-V, which needn't be its own lowest. Rates are Eyring's, with no tunnelling or recrossing. The continuum is that of pure water at 25 °C at every temperature, which is a rough stand-in for a hot or concentrated bath, and its own entropy is counted in the energy. Bringing molecules together costs a gas's entropy here, so a barrier from the separate reactants probably grows too fast with temperature, by roughly 15 kJ/mol in 100 K, and these rates give no reliable activation energy."}, "known_errors": "These calculations missed their check against measurements, in every method. On 31 measured rates of molecules in water, ωB97M-V's barriers are 13 kJ/mol (17%) off on average, which is over a hundredfold in rate. It orders 49 of 53 clearly different pairs of molecules' rates rightly, but its differences are about as far off as the measured ones are large. Against 19 etch rates of Si, Ge and their compounds, each taken as one site's barrier, it's 27 kJ/mol (30%) off, and orders only 16 of 21 clear pairs rightly, so it doesn't predict selectivities. Its 22 activation energies are 30 kJ/mol (51%) too low on average. No molecule tested an oxidation, fluoride's attack on Si, or any bond of Si or Ge but Si–O, and nothing tested HfO₂, ZrO₂, a low-k film or any III–V compound but AlN. In our own tests, three new searches in place of the one, with an earlier and less thorough way of following them up, moved 102 barriers by 4 kJ/mol (6%) on average, 13 of them by over 10, and by at most 26. Converging and vibrating the structures again in a triple-zeta basis on every atom moved 21 smaller cases' barriers by 1.2 kJ/mol (1.4%) on average, and by at most 4. The forces leave out the grid's response. Adding it, on a finer grid, moved 34 structures' free energies by 0.3 kJ/mol on average (0.4% of a typical barrier), and by at most 3.", "separate_reactants": {"about": "The zero of every level is the cluster alone at 1 mol/L, and the etchant together with its waters at 1 mol/L, each in the continuum. That leaves out the coming together of HF and H₃O⁺ from a dilute bath, whose free energy is +21 kJ/mol by ωB97M-V at 1 mol/L, from three waters round each.", "cluster": {"centre": "Si2", "centre's_charge": 2.04, "centre's_neighbours": [{"atoms": "Si2–C5", "group": "CH₂(Si), which leaves", "length_ang": 1.812, "bond_order": 0.83, "charge": -1.17}, {"atoms": "Si2–F1", "group": "F", "length_ang": 1.598, "bond_order": 0.65, "charge": -0.57, "hydrogen_bonds_accepted": 0, "angle_from_the_leaving_atom": 113}, {"atoms": "Si2–F3", "group": "F", "length_ang": 1.598, "bond_order": 0.65, "charge": -0.57, "hydrogen_bonds_accepted": 0, "angle_from_the_leaving_atom": 113}, {"atoms": "Si2–F4", "group": "F", "length_ang": 1.598, "bond_order": 0.66, "charge": -0.57, "hydrogen_bonds_accepted": 0, "angle_from_the_leaving_atom": 114}], "highest_filled_eV": -11.621, "lowest_empty_eV": 0.844}, "etchant_with_its_waters": {"molecules": "HF + H₃O⁺ + 3 H₂O", "highest_filled_eV": -12.274, "imaginary_modes_counted_as_real_per_cm": ["30i"]}}, "mechanism": "associative: the centre takes a new group, and the bond breaks afterwards", "lowest_path_found": [{"point": "the reactants' complex", "molecules": "Si₂CH₅F₃ + HF + H₃O⁺ + 3 H₂O", "free_energy_at_25_C_kJ_per_mol": {"ωB97M-V": 31.4, "PBE0-D3(BJ)": 30.9, "r²SCAN-D4": 29.3, "LC-ωPBE-D3(BJ)": 30.1, "ωB97M-V in C-PCM": 47.0}, "energy_without_thermal_terms_by_ωB97M-V_kJ_per_mol": -23.4, "centre": "Si2", "centre's_charge": 2.03, "centre's_neighbours": [{"atoms": "Si2–C5", "group": "CH₂(Si), which leaves", "length_ang": 1.811, "bond_order": 0.83, "charge": -1.16}, {"atoms": "Si2–F1", "group": "F", "length_ang": 1.6, "bond_order": 0.65, "charge": -0.57, "hydrogen_bonds_accepted": 0, "angle_from_the_leaving_atom": 113}, {"atoms": "Si2–F3", "group": "F", "length_ang": 1.598, "bond_order": 0.65, "charge": -0.57, "hydrogen_bonds_accepted": 0, "angle_from_the_leaving_atom": 114}, {"atoms": "Si2–F4", "group": "F", "length_ang": 1.597, "bond_order": 0.66, "charge": -0.57, "hydrogen_bonds_accepted": 0, "angle_from_the_leaving_atom": 114}]}, {"point": "saddle 1", "what": "Between the two ends of its descents, Si2–F7 forms and H19 moves from F7 to O8.", "unstable_mode_per_cm": "162i", "that_mode_mostly_changes": ["Si2–F7"], "free_energy_at_25_C_kJ_per_mol": {"ωB97M-V": 48.3, "PBE0-D3(BJ)": 53.5, "r²SCAN-D4": 48.3, "LC-ωPBE-D3(BJ)": 52.1, "ωB97M-V in C-PCM": 64.7}, "energy_without_thermal_terms_by_ωB97M-V_kJ_per_mol": -18.9, "centre": "Si2", "centre's_charge": 1.98, "centre's_neighbours": [{"atoms": "Si2–C5", "group": "CH₂(Si), which leaves", "length_ang": 1.833, "bond_order": 0.81, "charge": -1.14}, {"atoms": "Si2–F1", "group": "F", "length_ang": 1.637, "bond_order": 0.59, "charge": -0.61, "hydrogen_bonds_accepted": 0, "angle_from_the_leaving_atom": 103}, {"atoms": "Si2–F3", "group": "F", "length_ang": 1.607, "bond_order": 0.65, "charge": -0.57, "hydrogen_bonds_accepted": 0, "angle_from_the_leaving_atom": 120}, {"atoms": "Si2–F4", "group": "F", "length_ang": 1.611, "bond_order": 0.63, "charge": -0.58, "hydrogen_bonds_accepted": 0, "angle_from_the_leaving_atom": 120}, {"atoms": "Si2–F7", "group": "F", "length_ang": 2.247, "bond_order": 0.19, "charge": -0.58, "hydrogen_bonds_accepted": 2, "angle_from_the_leaving_atom": 84}], "other_changing_bonds": [{"atoms": "F7–H19", "length_ang": 1.38, "bond_order": 0.22}, {"atoms": "O8–H19", "length_ang": 1.052, "bond_order": 0.6}]}, {"point": "intermediate 1", "what": "an adduct", "molecules": "Si₂CH₅F₄⁻ + 2 H₃O⁺ + 2 H₂O", "free_energy_at_25_C_kJ_per_mol": {"ωB97M-V": 37.6, "PBE0-D3(BJ)": 45.1, "r²SCAN-D4": 36.8, "LC-ωPBE-D3(BJ)": 43.5, "ωB97M-V in C-PCM": 57.7}, "energy_without_thermal_terms_by_ωB97M-V_kJ_per_mol": -29.4, "centre": "Si2", "centre's_charge": 1.94, "centre's_neighbours": [{"atoms": "Si2–C5", "group": "CH₂(Si), which leaves", "length_ang": 1.849, "bond_order": 0.79, "charge": -1.13}, {"atoms": "Si2–F1", "group": "F", "length_ang": 1.642, "bond_order": 0.6, "charge": -0.58, "hydrogen_bonds_accepted": 1, "angle_from_the_leaving_atom": 123}, {"atoms": "Si2–F3", "group": "F", "length_ang": 1.758, "bond_order": 0.45, "charge": -0.59, "hydrogen_bonds_accepted": 1, "angle_from_the_leaving_atom": 93}, {"atoms": "Si2–F4", "group": "F", "length_ang": 1.637, "bond_order": 0.6, "charge": -0.59, "hydrogen_bonds_accepted": 0, "angle_from_the_leaving_atom": 122}, {"atoms": "Si2–F7", "group": "F", "length_ang": 1.738, "bond_order": 0.47, "charge": -0.6, "hydrogen_bonds_accepted": 1, "angle_from_the_leaving_atom": 94}]}, {"point": "saddle 2", "what": "Between the two ends of its descents, Si2–C5 breaks and H26 moves from O11 to C5.", "unstable_mode_per_cm": "566i", "that_mode_mostly_changes": ["O11–H26", "C5–H26"], "free_energy_at_25_C_kJ_per_mol": {"ωB97M-V": 150.2, "PBE0-D3(BJ)": 152.4, "r²SCAN-D4": 139.3, "LC-ωPBE-D3(BJ)": 153.6, "ωB97M-V in C-PCM": 165.9}, "energy_without_thermal_terms_by_ωB97M-V_kJ_per_mol": 90.8, "centre": "Si2", "centre's_charge": 2.0, "centre's_neighbours": [{"atoms": "Si2–C5", "group": "CH₃(Si), which leaves", "length_ang": 1.939, "bond_order": 0.58, "charge": -1.12}, {"atoms": "Si2–F1", "group": "F", "length_ang": 1.636, "bond_order": 0.6, "charge": -0.57, "hydrogen_bonds_accepted": 1, "angle_from_the_leaving_atom": 124}, {"atoms": "Si2–F3", "group": "F", "length_ang": 1.693, "bond_order": 0.51, "charge": -0.61, "hydrogen_bonds_accepted": 1, "angle_from_the_leaving_atom": 88}, {"atoms": "Si2–F4", "group": "F", "length_ang": 1.626, "bond_order": 0.61, "charge": -0.58, "hydrogen_bonds_accepted": 0, "angle_from_the_leaving_atom": 121}, {"atoms": "Si2–F7", "group": "F", "length_ang": 1.671, "bond_order": 0.54, "charge": -0.63, "hydrogen_bonds_accepted": 0, "angle_from_the_leaving_atom": 89}], "other_changing_bonds": [{"atoms": "C5–H26", "length_ang": 1.263, "bond_order": 0.5}, {"atoms": "O11–H26", "length_ang": 1.432, "bond_order": 0.24}]}, {"point": "the products' complex", "molecules": "SiH₂OF₄ + SiCH₆ + H₃O⁺ + 2 H₂O", "free_energy_at_25_C_kJ_per_mol": {"ωB97M-V": -41.4, "PBE0-D3(BJ)": -26.7, "r²SCAN-D4": -39.1, "LC-ωPBE-D3(BJ)": -33.3, "ωB97M-V in C-PCM": -15.2}, "energy_without_thermal_terms_by_ωB97M-V_kJ_per_mol": -111.4, "centre": "Si2", "centre's_charge": 2.09, "centre's_neighbours": [{"atoms": "Si2–C5", "group": "CH₃(Si), which leaves", "length_ang": 4.154, "bond_order": 0, "charge": -0.88}, {"atoms": "Si2–F1", "group": "F", "length_ang": 1.664, "bond_order": 0.55, "charge": -0.63, "hydrogen_bonds_accepted": 0}, {"atoms": "Si2–F3", "group": "F", "length_ang": 1.664, "bond_order": 0.55, "charge": -0.63, "hydrogen_bonds_accepted": 0}, {"atoms": "Si2–F4", "group": "F", "length_ang": 1.623, "bond_order": 0.62, "charge": -0.59, "hydrogen_bonds_accepted": 0}, {"atoms": "Si2–F7", "group": "F", "length_ang": 1.621, "bond_order": 0.61, "charge": -0.59, "hydrogen_bonds_accepted": 0}, {"atoms": "Si2–O8", "group": "OH₂", "length_ang": 1.731, "bond_order": 0.54, "charge": -0.7, "hydrogen_bonds_accepted": 0}]}], "barrier": {"at_25_C_kJ_per_mol": {"ωB97M-V": 150.2, "PBE0-D3(BJ)": 152.4, "r²SCAN-D4": 139.3, "LC-ωPBE-D3(BJ)": 153.6, "ωB97M-V in C-PCM": 165.9}, "range_over_the_methods_kJ_per_mol": 26.6, "that_range_as_percent_of_ωB97M-V's_barrier": 18, "by_ωB97M-V_it_runs": "from the separate reactants to saddle 2", "its_parts_by_ωB97M-V_kJ_per_mol": {"energy_in_a_vacuum": 120.7, "the_continuum": -30.0, "zero_point_energy": 5.4, "thermal_enthalpy": 0.7, "minus_T_times_entropy": 53.4}, "the_same_rise_by_the_structures'_B3LYP-D4_kJ_per_mol": 163.3}, "rates": [{"celsius": 25, "barrier_by_ωB97M-V_kJ_per_mol": 150.2, "log10_of_the_rate_per_second_with_1_mol_per_L_of_etchant_with_its_parts_together": {"ωB97M-V": -13.5, "PBE0-D3(BJ)": -13.9, "r²SCAN-D4": -11.6, "LC-ωPBE-D3(BJ)": -14.1, "ωB97M-V in C-PCM": -16.3}}, {"celsius": 80, "barrier_by_ωB97M-V_kJ_per_mol": 160.4, "log10_of_the_rate_per_second_with_1_mol_per_L_of_etchant_with_its_parts_together": {"ωB97M-V": -10.9, "PBE0-D3(BJ)": -11.2, "r²SCAN-D4": -9.2, "LC-ωPBE-D3(BJ)": -11.4, "ωB97M-V in C-PCM": -13.2}}], "net_reaction": {"about": "That bond's reaction with the neutral reagent, between separate molecules in the continuum with no explicit water, each at 1 mol/L but for water, which is pure. Against eight measured equilibria, ωB97M-V's net reactions are 28 kJ/mol (109%) too favourable for the four in which HF replaces a borate's OH, and 6 (47%) off on average for the rest. Against the NBS tables (Wagman et al., J. Phys. Chem. Ref. Data 11, Suppl. 2, 1982), ωB97M-V in SMD hydrates a lone HF 14 kJ/mol (43%) too weakly, and a water 4 kJ/mol (16%) too strongly, which by itself makes the side with HF too high.", "smiles": "F + F[Si](F)(F)C[SiH3] >> C[SiH3] + F[Si](F)(F)F", "free_energy_at_25_C_kJ_per_mol": {"ωB97M-V": -93.4, "PBE0-D3(BJ)": -87.0, "r²SCAN-D4": -101.4, "LC-ωPBE-D3(BJ)": -84.6, "CCSD(T)": -98.6, "ωB97M-V in C-PCM": -98.2}, "energy_without_thermal_terms_by_ωB97M-V_kJ_per_mol": -89.0}, "starts_in_the_search": 7615, "series": ["Si–CH₂SiH₃, with OH or F on the centre, in which what changes is the number of F groups on the centre", "SiF₃ bound to a bridging C, in which what changes is the group that leaves", "SiF–CH₂SiH₃, with F or CH₂SiH₃ on the centre, in which what changes is the number of CH₂SiH₃ groups on the centre", "SiF₃ bound to SiH₃ through a bridge, in which what changes is the bridge", "SiF₃–CH₂SiH₃ with each etchant"], "structures_ang": {"the separate cluster": ["F 0.192 -0.428 2.384", "Si 0.651 -1.024 0.973", "F -0.305 -2.278 0.713", "F 2.100 -1.648 1.229", "C 0.609 0.200 -0.362", "Si -1.062 0.958 -0.806", "H 1.299 1.018 -0.084", "H 1.024 -0.279 -1.268", "H -1.998 -0.102 -1.254", "H -1.639 1.645 0.375", "H -0.871 1.939 -1.900"], "the reactants' complex": ["F -3.284 0.469 -2.271", "Si -2.321 -0.177 -1.168", "F -1.986 -1.639 -1.718", "F -3.257 -0.392 0.107", "C -0.851 0.831 -0.846", "Si 0.288 1.226 -2.297", "F -0.854 -2.159 1.289", "O -0.864 -0.230 2.645", "O 1.087 -2.246 -0.328", "O 2.501 -0.293 0.140", "O 1.175 1.338 1.871", "H -1.196 1.784 -0.407", "H -0.256 0.317 -0.075", "H -0.470 1.917 -3.369", "H 0.863 -0.026 -2.847", "H 1.381 2.109 -1.828", "H 2.056 0.314 0.787", "H -1.694 0.261 2.525", "H -0.866 -1.257 1.910", "H -0.131 0.388 2.365", "H 0.295 -2.220 0.304", "H 0.741 -2.176 -1.236", "H 3.340 -0.560 0.550", "H 1.718 -1.377 -0.125", "H 0.874 2.138 1.407", "H 1.711 1.661 2.614"], "saddle 1": ["F 2.823 2.655 -1.713", "Si 1.777 2.017 -0.628", "F 1.519 3.351 0.231", "F 2.824 1.025 0.090", "C 0.455 1.329 -1.694", "Si 0.561 -0.511 -2.079", "F 0.536 1.191 1.054", "O 1.139 -0.933 2.073", "O -1.934 1.315 1.081", "O -2.654 -0.951 0.359", "O -0.691 -2.604 1.389", "H 0.497 1.865 -2.658", "H -0.534 1.520 -1.251", "H -0.573 -0.895 -2.957", "H 0.503 -1.326 -0.844", "H 1.832 -0.815 -2.784", "H -0.905 1.315 1.070", "H 2.000 -1.231 1.727", "H 0.902 -0.013 1.622", "H 0.434 -1.628 1.801", "H -2.258 0.355 0.736", "H -2.239 1.987 0.444", "H -1.973 -1.589 0.685", "H -2.666 -1.045 -0.607", "H -0.371 -3.236 0.723", "H -1.004 -3.147 2.133"], "intermediate 1": ["F 0.537 -1.571 -0.406", "Si -0.128 -0.210 -1.040", "F -1.708 -0.884 -0.667", "F -0.445 0.962 0.058", "C -0.524 -0.011 -2.834", "Si -1.281 1.649 -3.278", "F 1.475 0.443 -1.203", "O 0.195 -1.753 2.414", "O -2.230 -1.408 1.767", "O 2.838 1.145 0.885", "O 1.517 0.611 2.859", "H -1.236 -0.788 -3.153", "H 0.395 -0.116 -3.433", "H -0.360 2.761 -2.924", "H -2.560 1.859 -2.550", "H -1.557 1.718 -4.736", "H 2.349 0.865 0.058", "H 0.568 -2.042 1.559", "H 0.387 -2.463 3.050", "H -1.266 -1.563 2.134", "H -2.610 -0.627 2.213", "H -2.120 -1.183 0.786", "H 2.221 0.885 1.789", "H 3.677 0.651 0.912", "H 1.014 -0.235 2.737", "H 0.851 1.305 2.999"], "saddle 2": ["F -0.830 1.915 -0.418", "Si 0.274 1.080 -1.291", "F -0.805 -0.220 -1.398", "F 0.194 1.298 -2.900", "C 1.577 -0.132 -0.523", "Si 2.439 -0.790 -2.142", "F 1.374 2.326 -1.124", "O -3.140 1.130 1.022", "O -1.341 -2.324 0.290", "O -1.666 -0.618 2.142", "O 0.747 0.606 1.921", "H 1.303 -1.145 -0.175", "H 2.548 0.212 -0.114", "H 3.058 0.351 -2.841", "H 3.457 -1.741 -1.652", "H 1.424 -1.466 -2.971", "H -2.310 0.087 1.744", "H -2.486 1.560 0.439", "H -3.462 1.831 1.612", "H 0.736 1.565 2.103", "H -2.144 -2.813 0.048", "H -1.168 -1.711 -0.454", "H -1.571 -1.366 1.428", "H -0.777 -0.172 2.180", "H 1.439 0.235 2.499", "H 1.129 0.303 0.574"], "the products' complex": ["F -0.762 -2.889 0.810", "Si -1.697 -1.607 1.313", "F -2.596 -0.249 1.649", "F -3.020 -2.545 1.371", "C 2.087 0.057 0.901", "Si 1.322 1.338 2.027", "F -0.840 -1.449 2.680", "O -1.192 -0.800 -0.133", "O 0.515 1.111 -2.468", "O -1.472 1.650 -0.908", "O 0.611 -1.405 -1.886", "H 3.165 -0.040 1.109", "H 1.961 0.347 -0.153", "H 2.006 2.651 1.864", "H 1.437 0.942 3.455", "H -0.117 1.543 1.723", "H 0.384 -2.048 -2.580", "H -0.501 -1.163 -0.781", "H 0.611 0.102 -2.326", "H 1.619 -0.929 1.048", "H -0.282 1.416 -1.904", "H -2.315 1.910 -1.319", "H -1.409 0.165 -0.359", "H -1.290 2.309 -0.215", "H 1.462 -1.693 -1.512", "H 0.315 1.277 -3.409"]}, "run_times": ["search by a learned potential (OrbMol-v2) plus a model of solvation (26 atoms): 953 s on 32 vCPUs (AMD EPYC).", "convergence of saddles, with the descents to their ends, by B3LYP-D4 in C-PCM water, in PySCF, 4 runs (26 atoms): 516 to 1,817 s each on 8 vCPUs (AMD EPYC).", "relaxation of the lowest candidates by B3LYP-D4 in C-PCM water, in PySCF, 4 runs (26 atoms): 378 to 676 s each on 8 vCPUs (AMD EPYC, Intel Xeon).", "vibrations by B3LYP-D4 in C-PCM water, in PySCF, 6 runs (26 atoms): 672 to 950 s each on 16 vCPUs (AMD EPYC, Intel Xeon).", "def2-TZVPD single points in PySCF, in four functionals in SMD water, and in ωB97M-V also in C-PCM and a vacuum, 13 runs (2 to 26 atoms): 11 to 1,053 s each on 4 vCPUs (AMD EPYC, Intel Xeon).", "search by a learned potential (OrbMol-v2) plus a model of solvation, 3 runs (11 to 15 atoms): 21 to 392 s each on 16 vCPUs (AMD EPYC, Intel Xeon).", "relaxation of the lowest candidates by B3LYP-D4 in C-PCM water, in PySCF, 9 runs (2 to 15 atoms): 12 to 165 s each on 4 vCPUs (AMD EPYC, Intel Xeon).", "vibrations by B3LYP-D4 in C-PCM water, in PySCF, 5 runs (2 to 15 atoms): 7 to 311 s each on 4 vCPUs (AMD EPYC, Intel Xeon).", "search by a learned potential (OrbMol-v2) plus a model of solvation, 3 runs (2 to 8 atoms): 11 to 22 s each on 4 vCPUs (AMD EPYC, Intel Xeon)."]}